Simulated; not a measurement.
{"formula": "ScTiAl6", "space_group": "P4/mmm", "property": "Bader charges", "method": {"name": "r²SCAN, with Bader's analysis of the density", "program": "our DFT code", "known_error": "In our tests on over 100 crystals, our DFT code's and VASP's mean charges of an element differed by 0.01 e in the median, and by about 0.3 e at most, in perchlorates, where our DFT code's match a calculation with all the electrons."}, "notes": ["Sites are numbered by element in the order of the structure's list, and are given only where an element's atoms differ by 0.05 e or more.", "A Bader charge is not an oxidation state: in a salt it's usually smaller, and in an alloy it also counts how the atoms share the space.", "Our own script averages the atoms' charges, and gives any maximum of the density on a bond between two like atoms of a non-metal or metalloid to those atoms.", "Electrons between the atoms, as in an electride, count as an atom's unless the density has a maximum there."], "values": {"mean_charges_e": {"Sc": 1.24, "Ti": 0.9, "Al": -0.36}, "charges_of_unlike_sites_e": {"Al1": -0.42, "Al2": -0.29, "Al3": -0.36}, "mean_basin_volumes_Å3": {"Sc": 11.4, "Ti": 12.3, "Al": 17.7}}, "structure": {"cell": {"a": 4.022, "c": 8.037}, "sites": [["Sc", "1a", 0, 0, 0], ["Ti", "1b", 0, 0, 0.5], ["Al", "1c", 0.5, 0.5, 0], ["Al", "1d", 0.5, 0.5, 0.5], ["Al", "4i", 0, 0.5, 0.2565]], "relaxed_in": "r²SCAN", "starting_structure": "a calculated one from the Alexandria database"}, "ground_state": {"method": "r²SCAN", "program": "our DFT code", "energy_above_hull_meV_per_atom": 16, "magnetic_order": "none"}, "run_times": {"this_property": ["Our DFT code, r²SCAN single point with Bader charges (8 atoms, 648 k-points): 11 s on 4 vCPUs (AMD EPYC)."]}}